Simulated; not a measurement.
{"formula": "Cu6AgZn12", "space_group": "R-3", "property": "orbital make-up of the electronic states", "method": {"name": "r²SCAN, with Löwdin's projections of the states", "program": "our DFT code", "known_error": "In our tests on 61 crystals, our DFT code and VASP agreed within 0.05 eV on a centre and 1 point on a share nine times in ten, but another choice of orbitals often changes a share by 10 to 60% of itself, and typically moves a centre by 0.1 eV, or by 0.3 for an early metal's d and 0.7 for a metal's p."}, "notes": ["Our DFT code projects the states on free atoms' orbitals, made orthogonal by Löwdin's method, and our own script averages over energy, so counts and shares are approximate.", "A shell's centre is the mean energy of the middle 80% of its filled states, over all its element's atoms, and its marks are the means around their 10% and 90% points. Its count includes its share of the bonds, so a formally empty shell has one too.", "In our tests against measurement (in arXiv:1505.05245 and arXiv:2007.11150), r²SCAN put the d states of Zn and Cd 1.6 to 3.2 eV too high.", "Energies are from the Fermi level, and states are counted down to −12 eV, or −17 for Zn 3d. A shell may have gaps between its marks, so its centre is a mean and needn't be a level. Weight in a distant band can pull a mark far out, and the centre too.", "Densities of states are of both spins, and are converged to about 5%, except beside narrow peaks and in dips. Those at the Fermi level are averaged over about 0.1 eV, so beside a steep edge they take in its tail."], "caution": "Some of these results are doubtful; see the notes after them.", "structure": {"cell": {"a": 11.55, "c": 6.48}, "sites": [["Cu", "18f", 0.0332, 0.2771, 0.3262], ["Ag", "3a", 0, 0, 0], ["Zn", "18f", 0.0134, 0.1438, 0.6602], ["Zn", "18f", 0.0633, 0.5604, 0.6722]], "relaxed_in": "r²SCAN", "starting_structure": "a calculated one from the Alexandria database"}, "values": {"filled_shells": {"Cu 3d": {"electrons_per_atom": 9.8, "centre_eV": -3.48, "lower_mark_eV": -4.5, "upper_mark_eV": -2.6}, "Ag 4d": {"electrons_per_atom": 9.8, "centre_eV": -5.91, "lower_mark_eV": -7.7, "upper_mark_eV": -4.7}, "Zn 3d": {"electrons_per_atom": 10.0, "centre_eV": -7.97, "lower_mark_eV": -8.6, "upper_mark_eV": -7.3}}, "states_at_the_fermi_level_per_eV_per_atom": 0.23, "mean_states_per_eV_per_atom_in_ranges_from_the_fermi_level": {"−1.5 to 0 eV": 0.26, "−0.3 to 0 eV": 0.24, "0 to 0.3 eV": 0.22, "0 to 1.5 eV": 0.24}, "shares_at_the_fermi_level_percent": {"Cu 3d": 8, "Zn 3d": 1, "Ag 4d": 1, "the rest": 90}, "states_at_the_fermi_level_per_eV_per_atom_of_its_element": {"Cu 3d": 0.06, "Ag 4d": 0.032, "Zn 3d": 0.005}}, "ground_state": {"method": "r²SCAN", "program": "our DFT code", "energy_above_hull_meV_per_atom": 52, "magnetic_order": "none"}, "notes_on_the_results": {"notes": ["Within 1.5 eV of the Fermi level the density of states, per eV and atom and averaged over about 0.1 eV, is highest (0.31) at −1.25 eV. Within 1.5 eV of the Fermi level it is lowest (0.19) at +0.55 eV.", "The rest of the states lies in shells that aren't named, such as most elements' outer s, or in no orbital, as between the atoms. At the Fermi level it is so large that the named shells are a poor description. Most metals' empty p shells aren't projected on, so their neighbours' counts and shares take in part of that weight."]}, "run_times": {"this_property": ["Our DFT code, r²SCAN single point with density of states (19 atoms, 7×7×7 k-mesh, 12×12×12 k-mesh for the density of states): 38 s on 16 vCPUs (AMD EPYC)."]}}